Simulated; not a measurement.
{"material": "amorphous SiO₂/largely crystalline HfO₂ with an oxide layer of Tl, at 10.9×10¹⁴ cations/cm²", "family": "thinner and thicker dipole layers between amorphous silica and largely crystalline hafnia", "design": {"dopant": "Tl", "codopant": null, "share": 50, "cations": 12}, "added_cations_1e14_per_cm2": {"Tl": 10.88}, "method": "Learned potentials made this structure. NEP89 quenched the two films, and PET-MAD relaxed them, and then, with every mass set to 25 u, melted the middle of the stack at 5000 K, held it at 3200 K for 4.5 ps, cooled it to 1400 K in 9 ps and then to 100 K, and relaxed it. r²SCAN at 500 eV (PAW, Γ point, dipole correction) then relaxed it for up to 12 steps, towards 0.12 eV/Å. Atoms tagged 0 stayed where the potentials put them, and those tagged 2 moved as one body. The undoped stacks' and crystalline oxides' values were calculated beforehand in the DFT code, with the same PAW files. A threshold shift is the vacuum step of a blank, which is the same stack with a layer of HfO₂, less this stack's. The blank's layer has as many cations as this one. What HSE06 adds to the blank is taken from a blank with eight. No cell was tested for whether bonds still join the silica to the hafnia.", "check_against_measurements": "At this dose the method failed its check. With La, Al and Y, mean shifts from the blank were 0.37 V off, where predicting no shift gives 0.29, though the three came out in the measured order. From the stack with no layer, which wasn't the check's zero, they were 0.20 V off. The measured values were interpolated or scaled from other doses, and the other elements and quantities are unchecked at this one. No measured shift was compared for Tl.", "limits": "There is no silicon channel, gate metal or fixed charge, and the layer was put at the interface by hand. The potentials have no explicit long-range electrostatics. PET-MAD's energies favour large dipoles more than r²SCAN's do, so it probably exaggerates differences between layers. The slab's free faces can set its gap. The melt's height is fixed by an assumed volume for each oxide, which the added thickness mostly repeats.", "note": "This is one small glass. Its step scatters from glass to glass by 0.6 to 1.2 V, depending on the layer, so only the mean of many is a prediction. A state's shares are as the DFT code divides it among the atoms, and another division would give other shares.", "zero_of_the_shifts": "The blank only adds HfO₂ to HfO₂, which should shift nothing, yet its vacuum step lies 0.41 ± 0.05 V from that of the stack with no layer, for an unknown cause. So the zero of these shifts is unsure by about that much, and those from the blank were mostly more negative than the measured ones.", "threshold_shift_of_all_cells_V": {"mean": -1.462, "standard_error": 0.076, "cells": 119, "mean_from_the_stack_with_no_layer": -1.042}, "r2SCAN": {"vacuum_step_hafnia_less_silica_eV": -0.687, "slab_gap_eV": 3.16, "highest_filled_state_shares": {"Si": 0.01, "O": 0.57, "Hf": 0.02, "Tl": 0.39}, "lowest_empty_state_shares": {"Si": 0.01, "O": 0.32, "Hf": 0.04, "Tl": 0.63}, "threshold_shift_V": -1.895, "largest_force_left_eV_per_angstrom": 0.283, "dopants": {"Tl": {"effective_coordination_number": 3.22, "oxygen_bond_angstrom": 2.605, "share_of_its_oxygens_on_Si": 0.76, "share_of_its_oxygens_on_Hf": 0.24}}, "Si_O_Si_bridges": 42, "oxygens_on_one_Si": 12, "O_O_bonds": 0}, "structure_from_the_learned_potentials": {"cell_angstrom": [10.5, 10.5, 31.0], "elements": "Si O O O O O Si O O O O O Si Si O Si O O O Si O O O Si O Si Si Si O O Si Si O Si Si Si O O O Si Si O Si O O Si O O O O O Si O Si O O O O Si O Si O Si O O O O O O O O O O O O O O O Hf Hf O O O O O Hf Hf Hf Hf O O O O O O O Hf O Hf Hf O Hf O Hf Hf O O O O O Hf O O O O O O Hf O O O Hf O O Hf Hf O Hf O O Hf O Hf Hf O Hf O O O O O O Hf Hf Tl O Tl Tl Tl Tl Tl Tl O Tl O Tl Tl Tl O O Tl O", "tags": "110111110011111110000100100001110110001000001000001010101010001011100111111222121221212111212211212222212221112112122112121111122212212211122211111111111111111111", "positions_angstrom": [[10.329, 2.735, 11.646], [5.949, 7.32, 14.696], [5.498, 1.942, 8.033], [3.647, 6.87, 13.372], [9.46, 2.295, 12.928], [5.001, 10.351, 11.233], [1.985, 6.256, 9.555], [2.196, 2.697, 14.555], [8.62, 5.064, 6.933], [3.021, 6.167, 8.239], [2.304, 10.22, 11.591], [0.716, 5.208, 9.571], [6.11, 9.157, 11.173], [8.668, 3.424, 13.913], [3.374, 4.365, 12.733], [4.897, 3.883, 18.497], [7.501, 9.8, 11.625], [2.45, 4.68, 6.03], [6.457, 4.384, 8.262], [3.416, 8.642, 6.494], [3.221, 0.674, 7.673], [8.466, 5.801, 9.375], [1.993, 8.897, 7.29], [6.089, 3.212, 7.21], [9.797, 7.544, 13.901], [8.752, 9.887, 7.555], [2.376, 6.126, 6.724], [6.188, 8.374, 8.045], [5.011, 3.895, 6.207], [3.667, 1.632, 10.105], [2.747, 5.856, 12.529], [3.576, 0.623, 11.416], [9.232, 0.253, 6.256], [9.746, 5.378, 10.291], [10.14, 6.217, 13.13], [0.744, 7.982, 7.816], [3.233, 3.182, 8.025], [9.786, 8.64, 7.728], [1.133, 7.653, 9.359], [7.53, 5.58, 8.049], [8.826, 3.444, 6.834], [0.48, 1.343, 7.873], [0.002, 1.269, 6.313], [3.533, 9.895, 5.464], [2.812, 6.204, 10.923], [3.462, 3.5, 6.426], [7.404, 2.807, 6.363], [4.726, 8.61, 7.427], [8.807, 0.345, 8.874], [3.287, 2.171, 5.519], [1.118, 8.857, 21.721], [3.953, 1.818, 8.574], [1.362, 2.992, 11.985], [2.821, 0.724, 6.066], [1.245, 5.904, 13.075], [9.991, 2.781, 5.906], [8.912, 2.908, 15.41], [9.069, 2.975, 8.376], [4.878, 7.946, 13.666], [6.768, 6.92, 7.627], [9.789, 1.638, 8.933], [0.836, 6.633, 6.886], [2.612, 2.928, 13.048], [7.237, 9.408, 7.381], [3.698, 1.757, 12.623], [10.282, 1.631, 10.454], [9.474, 3.95, 10.982], [3.229, 7.18, 5.813], [1.272, 0.677, 5.552], [9.749, 6.441, 11.513], [7.134, 3.527, 13.452], [6.15, 8.527, 9.649], [3.83, 7.304, 19.945], [9.073, 5.432, 21.924], [9.125, 1.817, 21.843], [10.171, 5.365, 25.487], [2.114, 5.37, 25.526], [7.682, 3.622, 23.718], [2.536, 1.771, 20.268], [0.966, 0.115, 25.107], [6.632, 0.112, 19.765], [10.209, 3.614, 23.53], [2.116, 8.864, 25.527], [9.164, 0.042, 19.9], [4.916, 5.376, 25.468], [10.452, 0.094, 21.43], [3.547, 8.869, 23.992], [0.008, 3.634, 21.396], [2.535, 5.563, 20.008], [3.823, 8.901, 21.911], [4.918, 1.876, 25.47], [1.588, 3.594, 19.853], [10.208, 7.116, 23.53], [4.957, 7.121, 23.51], [1.056, 5.412, 21.524], [3.816, 1.901, 21.876], [8.799, 5.372, 24.014], [4.218, 2.843, 19.598], [8.799, 1.872, 24.014], [0.967, 7.117, 25.109], [7.684, 7.124, 23.719], [6.207, 0.124, 25.102], [4.916, 8.874, 25.466], [2.56, 8.911, 20.324], [0.968, 3.616, 25.109], [2.428, 0.116, 23.709], [4.956, 3.62, 23.514], [3.847, 0.05, 19.924], [7.842, 8.756, 17.985], [3.782, 5.253, 21.628], [6.209, 3.623, 25.101], [8.967, 3.699, 20.051], [6.361, 5.338, 21.781], [7.356, 5.374, 25.531], [9.074, 8.832, 21.819], [2.431, 3.62, 23.712], [10.172, 8.873, 25.486], [7.799, 8.85, 19.979], [6.397, 1.993, 21.416], [2.118, 1.866, 25.526], [6.318, 8.886, 21.55], [6.209, 7.124, 25.099], [3.788, 5.064, 18.451], [1.377, 0.111, 19.837], [5.236, 7.151, 21.385], [7.789, 5.435, 20.329], [8.108, 2.059, 18.122], [3.548, 1.869, 23.995], [7.359, 1.876, 25.536], [7.681, 0.126, 23.72], [5.211, 3.604, 21.408], [7.356, 8.875, 25.532], [3.547, 5.371, 23.994], [5.28, 0.143, 21.336], [2.428, 7.119, 23.707], [8.799, 8.875, 24.013], [9.107, 7.012, 19.871], [9.427, 4.868, 13.674], [6.186, 4.221, 19.535], [4.955, 0.122, 23.513], [10.176, 1.866, 25.483], [10.207, 0.113, 23.527], [10.44, 7.142, 21.396], [7.986, 1.7, 20.034], [6.984, 1.743, 11.326], [4.229, 9.342, 14.097], [8.028, 4.169, 17.201], [10.04, 9.274, 11.333], [1.821, 9.566, 13.849], [5.198, 4.668, 15.037], [9.783, 7.543, 17.297], [0.463, 1.952, 16.241], [1.102, 1.865, 21.684], [5.523, 7.811, 17.254], [1.35, 7.235, 19.731], [6.963, 0.48, 16.954], [7.929, 9.001, 14.264], [6.33, 5.136, 11.777], [5.452, 3.328, 17.126], [6.591, 7.057, 19.854], [4.106, 1.061, 15.428], [5.635, 7.973, 12.174]]}, "structure_after_r2SCAN": {"cell_angstrom": [10.5, 10.5, 31.0], "elements": "Si O O O O O Si O O O O O Si Si O Si O O O Si O O O Si O Si Si Si O O Si Si O Si Si Si O O O Si Si O Si O O Si O O O O O Si O Si O O O O Si O Si O Si O O O O O O O O O O O O O O O Hf Hf O O O O O Hf Hf Hf Hf O O O O O O O Hf O Hf Hf O Hf O Hf Hf O O O O O Hf O O O O O O Hf O O O Hf O O Hf Hf O Hf O O Hf O Hf Hf O Hf O O O O O O Hf Hf Tl O Tl Tl Tl Tl Tl Tl O Tl O Tl Tl Tl O O Tl O", "tags": "110111110011111110000100100001110110001000001000001010101010001011100111111222121221212111212211212222212221112112122112121111122212212211122211111111111111111111", "positions_angstrom": [[10.406, 2.732, 11.682], [6.079, 6.938, 14.271], [5.498, 1.942, 8.033], [3.502, 6.933, 13.392], [9.543, 2.351, 12.996], [5.12, 10.42, 11.228], [1.982, 6.245, 9.552], [2.387, 2.524, 14.611], [8.62, 5.064, 6.933], [3.021, 6.167, 8.239], [2.436, 10.198, 11.65], [0.709, 5.205, 9.509], [6.113, 9.12, 11.168], [8.815, 3.435, 14.083], [3.396, 4.366, 12.849], [6.603, 4.654, 18.836], [7.513, 9.596, 11.78], [2.45, 4.68, 6.03], [6.457, 4.384, 8.262], [3.416, 8.642, 6.494], [3.221, 0.674, 7.673], [8.47, 5.778, 9.376], [1.993, 8.897, 7.29], [6.089, 3.212, 7.21], [9.833, 7.626, 13.804], [8.752, 9.887, 7.555], [2.376, 6.126, 6.724], [6.188, 8.374, 8.045], [5.011, 3.895, 6.207], [3.668, 1.629, 10.1], [2.712, 5.809, 12.562], [3.667, 0.637, 11.411], [9.232, 0.253, 6.256], [9.763, 5.373, 10.271], [10.125, 6.249, 13.092], [0.744, 7.982, 7.816], [3.233, 3.182, 8.025], [9.786, 8.64, 7.728], [1.148, 7.654, 9.36], [7.53, 5.58, 8.049], [8.826, 3.444, 6.834], [0.48, 1.343, 7.873], [0.002, 1.269, 6.313], [3.533, 9.895, 5.464], [2.761, 6.131, 10.947], [3.462, 3.5, 6.426], [7.404, 2.807, 6.363], [4.726, 8.61, 7.427], [8.807, 0.345, 8.874], [3.287, 2.171, 5.519], [2.897, 9.607, 22.065], [3.953, 1.818, 8.574], [1.452, 2.899, 12.047], [2.821, 0.724, 6.066], [1.193, 5.793, 13.09], [9.991, 2.781, 5.906], [9.431, 3.106, 15.524], [9.069, 2.975, 8.376], [4.914, 7.791, 13.554], [6.768, 6.92, 7.627], [9.789, 1.638, 8.933], [0.836, 6.633, 6.886], [2.718, 2.883, 13.114], [7.237, 9.408, 7.381], [3.848, 1.783, 12.595], [10.28, 1.649, 10.465], [9.577, 3.966, 11.027], [3.229, 7.18, 5.813], [1.272, 0.677, 5.552], [9.784, 6.471, 11.467], [7.229, 3.322, 13.879], [6.192, 8.566, 9.631], [5.616, 8.057, 20.26], [10.858, 6.157, 22.242], [10.908, 2.566, 22.149], [11.969, 6.105, 25.818], [3.912, 6.111, 25.858], [9.48, 4.363, 24.05], [4.298, 2.52, 20.627], [2.764, 0.855, 25.438], [8.385, 0.852, 20.109], [12.006, 4.354, 23.861], [3.913, 9.604, 25.858], [10.933, 0.788, 20.196], [6.713, 6.117, 25.8], [12.217, 0.844, 21.755], [5.344, 9.61, 24.323], [1.768, 4.369, 21.72], [4.282, 6.315, 20.371], [5.61, 9.637, 22.239], [6.715, 2.616, 25.801], [3.343, 4.341, 20.221], [12.006, 7.857, 23.862], [6.754, 7.862, 23.841], [2.83, 6.159, 21.88], [5.612, 2.644, 22.212], [10.597, 6.112, 24.346], [5.978, 3.604, 19.946], [10.596, 2.613, 24.345], [2.764, 7.857, 25.44], [9.482, 7.864, 24.05], [8.004, 0.865, 25.433], [6.713, 9.614, 25.797], [4.328, 9.661, 20.669], [2.765, 4.356, 25.44], [4.226, 0.857, 24.04], [6.753, 4.36, 23.845], [5.623, 0.802, 20.268], [9.49, 9.448, 18.338], [5.573, 6.017, 21.958], [8.006, 4.364, 25.433], [10.72, 4.428, 20.339], [8.161, 6.066, 22.111], [9.153, 6.114, 25.862], [10.857, 9.583, 22.138], [4.228, 4.36, 24.043], [11.969, 9.613, 25.817], [9.561, 9.613, 20.321], [8.185, 2.762, 21.702], [3.915, 2.606, 25.858], [8.096, 9.617, 21.872], [8.006, 7.864, 25.43], [5.468, 5.805, 18.773], [3.146, 0.862, 20.186], [7.004, 7.882, 21.723], [9.577, 6.159, 20.656], [9.629, 2.77, 18.386], [5.345, 2.609, 24.326], [9.156, 2.616, 25.868], [9.478, 0.866, 24.051], [6.994, 4.354, 21.741], [9.153, 9.616, 25.864], [5.344, 6.112, 24.325], [7.052, 0.892, 21.676], [4.225, 7.86, 24.038], [10.596, 9.615, 24.344], [10.869, 7.747, 20.193], [9.26, 4.977, 13.625], [7.912, 5.033, 19.813], [6.752, 0.863, 23.844], [11.973, 2.606, 25.814], [12.004, 0.853, 23.859], [12.214, 7.891, 21.725], [9.747, 2.441, 20.305], [7.07, 1.742, 11.63], [4.516, 9.207, 14.192], [9.496, 4.802, 17.246], [10.064, 9.267, 11.395], [2.031, 9.469, 13.905], [5.452, 4.639, 15.534], [11.368, 8.321, 17.583], [0.754, 1.633, 16.208], [2.884, 2.608, 22.045], [7.414, 8.151, 17.891], [3.116, 7.985, 20.086], [7.969, 1.404, 17.412], [7.854, 8.846, 14.394], [6.572, 5.28, 12.267], [7.075, 4.093, 17.43], [8.35, 7.782, 20.181], [4.949, 0.99, 14.94], [5.411, 7.92, 11.985]]}, "run_times": ["melt and quench of 2 cells with the learned potential PET-MAD, 64 runs (162 atoms): 2,665 to 5,609 s each on 4 vCPUs (AMD EPYC, Intel Xeon).", "r²SCAN relaxation, 119 runs (162 atoms): 107 to 829 s each on 16 vCPUs (AMD EPYC, Intel Xeon).", "HSE06 single point, 4 runs (162 atoms): 426 to 900 s each on 16 vCPUs (AMD EPYC, Intel Xeon)."]}